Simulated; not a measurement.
{"title": "Surface group's replacement, on hydroxylated β-Ga₂O₃(010), with 5.8 terminal OH and 5.8 bridging OH per nm²: MeSO₃H replaces a surface OH with O₃SMe, releasing H₂O", "sort": "surface group's replacement", "process": "Steps of this sort occur in a surface's treatment before or during atomic layer deposition. These molecules and this surface are one of many combinations that were calculated for comparison, and need not be a working process.", "equation": "OH* + MeSO₃H → O₃SMe* + H₂O", "notation": "A star marks what is bound to the surface.", "surface": "hydroxylated β-Ga₂O₃(010), with 5.8 terminal OH and 5.8 bridging OH per nm²", "molecules": ["MeSO₃H, methanesulfonic acid", "H₂O, water"], "series": [{"series": "on several surfaces: MeSO₃H replaces a surface OH with O₃SMe, releasing H₂O", "what_changes": "the surface", "here": "hydroxylated β-Ga₂O₃(010), with 5.8 terminal OH and 5.8 bridging OH per nm²"}, {"series": "on hydroxylated β-Ga₂O₃(010), with 5.8 terminal OH and 5.8 bridging OH per nm²: HY replaces a surface OH with Y, releasing H₂O", "what_changes": "the molecule HY", "here": "MeSO₃H"}], "method": {"slab": "The slab was cut from the bulk crystal, with 6 planes, of which the lowest 2 are held. Water was split on it, at places that were sought with the learned potential PET-MAD and ranked in r²SCAN+rVV10. Its back has the same ending, which is held too. The cell has r²SCAN+rVV10's own lattice constants. For this record DFT relaxed all but the 64 held atoms of the slab's 168 (Ga₄₈H₃₂O₈₈), in a periodic cell of 11.59 by 12.21 Å at 104° (1.37 nm²) that is 30 Å high.", "dft": "Plane-wave PAW DFT in our DFT code, with a cutoff of 540 eV (around which the plane waves fade out), the Γ point alone, Gaussian smearing of 0.01 eV and a dipole correction. Each gas is one molecule in a box, at the same cutoff. Structures were converged on r²SCAN+rVV10's own forces, to 0.03 eV/Å unless a doubt says otherwise, by our optimiser, in which a learned potential only chooses the next point. Each energy is then a single point with a search for lower electronic states, magnetic ones included. The values in HSE06-D3(BJ), rev-vdW-DF2, RPBE and ωB97M-V are such single points on r²SCAN+rVV10's structures, and not those methods' own minima or saddles. RPBE has no dispersion term, so can put a state that dispersion binds, as it does a large adsorbed molecule, far too high.", "search": "Paths were searched with the potential PET-MAD (PET-MAD-S 1.6, learned from r²SCAN without spin), with D3(BJ) added. From 10 choices of reacting atoms it relaxed 224 poses with the bonds half made, tried to climb from 32 of them to saddles, and drove the bonds from 20 other starts, and found 21 paths, repeats included. The choices were of these sorts: in place of an OH bonded to one Ga, with the molecule's hydrogen going straight to the OH; in place of an OH bonded to one Ga, with the acid's other oxygen binding; at a Ga atom bonded to five O, beside an OH bonded to one Ga, with the molecule's hydrogen going straight to the OH; at a Ga atom bonded to five O, beside an OH bonded to one Ga, with the acid's other oxygen binding. A second learned potential made 177 further searches for saddles and relaxed 200 poses of the adsorbed gas. One of the lowest paths was then tried in DFT. A lower path, or another reaction altogether, may exist. Any barrier between the gas and the path's start wasn't searched for in DFT.", "zero_point_terms": "They are harmonic, from the vibrations of 17 atoms at and around the reacting bonds, with all the others held. Each is for r²SCAN+rVV10's own states, and needn't suit a method whose value is between others."}, "known_errors": ["This sort of step hasn't been checked against measurements. Where 17 of our saddles' energies from the gas were set against experiments, mostly for small molecules on silicon and metals, r²SCAN+rVV10 was off by 0.38 eV on average (70% of their mean size), and too low in 16. On the same structures the error was 0.30 eV (55%) in rev-vdW-DF2, 0.28 eV (51%) in RPBE.", "In 97 random steps of this kind, searched with one potential, a second search with twice the tries found a path more than 0.1 eV lower, or one with no barrier, in 16, where barriers averaged 0.9 eV. Three slower ones hadn't ended, and neither search can find a mechanism that wasn't among its routes.", "On our structures, mostly of non-metals, VASP's single points repeated 133 of r²SCAN+rVV10's barriers to 0.008 eV on average (1% of their mean size), and 159 reaction energies to 0.012 eV (1%). A finer k-mesh moved such values by under 0.01 eV on average (under 1%), and by 0.17 eV at most.", "Energies are electronic ones, extrapolated to no smearing, with no zero-point, thermal or entropy terms and no spin–orbit coupling. They hold for this slab and coverage, and the slab's size wasn't varied for this case."], "reacting_bonds": {"site_and_mechanism": "in place of an OH bonded to one Ga, with the acid's other oxygen binding", "bonds_to_form": ["H177–O155", "Ga127–O171"], "bonds_to_break": ["O173–H177"], "bonds_free_to_break_or_stay": ["Ga127–O155"]}, "outcome": "No barrier was found along this path. DFT followed it downhill to the reacted state. It starts 0.55 eV below the reactants apart, with the gas's nearest atom 2.5 Å from one of the surface's. The gas can also stay whole, as the adsorbed complex, and the barrier from that is unknown. The path's largest rise is from the path's end to the products apart.", "values": [{"quantity": "barrier from the path's start to its end", "definition": "No saddle was found, in r²SCAN+rVV10. The other methods didn't test that.", "eV": {"r²SCAN+rVV10": 0.0}}, {"quantity": "largest rise", "definition": "Each method's own largest rise from one state to a later one, between the reactants and the products, among the states that it calculated, but for the adsorbed complex. In r²SCAN+rVV10 it's from the path's end to the products apart.", "eV": {"r²SCAN+rVV10": 0.84, "HSE06-D3(BJ)": 0.67, "rev-vdW-DF2": 0.69, "RPBE": 0.1, "ωB97M-V": 0.74}, "agreement": "The slab's 4 methods with dispersion span 0.17 eV, or 20% of r²SCAN+rVV10's value.", "zero_point_term_to_add_eV": {"r²SCAN+rVV10": -0.12}}, {"quantity": "adsorption energy", "definition": "The energy of the adsorbed complex less that of the reactants apart. It's negative where the gas binds, before it reacts. Only places near the reacting sites were searched.", "eV": {"r²SCAN+rVV10": -1.15, "HSE06-D3(BJ)": -1.07, "rev-vdW-DF2": -0.93, "RPBE": 0.11, "ωB97M-V": -1.08}, "agreement": "The slab's 4 methods with dispersion agree on the sign, and span 0.22 eV, or 19% of r²SCAN+rVV10's value. RPBE, without dispersion, has the opposite sign to r²SCAN+rVV10.", "zero_point_term_to_add_eV": {"r²SCAN+rVV10": 0.03}}, {"quantity": "reaction energy", "definition": "The energy of the products apart less that of the reactants apart. It's negative where the step releases energy. The surface after was relaxed from this path's end, and may not be in its lowest form.", "eV": {"r²SCAN+rVV10": -0.9, "HSE06-D3(BJ)": -1.02, "rev-vdW-DF2": -0.77, "RPBE": -0.28, "ωB97M-V": -1.01}, "agreement": "The slab's 4 methods with dispersion agree on the sign, and span 0.25 eV, or 28% of r²SCAN+rVV10's value. RPBE, without dispersion, has the same sign as r²SCAN+rVV10.", "zero_point_term_to_add_eV": {"r²SCAN+rVV10": -0.06}}, {"quantity": "reaction energy before anything leaves", "definition": "The energy of the path's end less that of the reactants apart.", "eV": {"r²SCAN+rVV10": -1.74, "HSE06-D3(BJ)": -1.69, "rev-vdW-DF2": -1.46, "RPBE": -0.38, "ωB97M-V": -1.74}, "agreement": "The slab's 4 methods with dispersion agree on the sign, and span 0.28 eV, or 16% of r²SCAN+rVV10's value. RPBE, without dispersion, has the same sign as r²SCAN+rVV10.", "zero_point_term_to_add_eV": {"r²SCAN+rVV10": 0.05}}, {"quantity": "desorption energy of what leaves", "definition": "The energy of the products apart less that of the path's end. It includes the surface's relaxation afterwards, and no barrier to it was searched for.", "eV": {"r²SCAN+rVV10": 0.84, "HSE06-D3(BJ)": 0.67, "rev-vdW-DF2": 0.69, "RPBE": 0.1, "ωB97M-V": 0.74}, "agreement": "The slab's 4 methods with dispersion agree on the sign, and span 0.17 eV, or 20% of r²SCAN+rVV10's value. RPBE, without dispersion, has the same sign as r²SCAN+rVV10.", "zero_point_term_to_add_eV": {"r²SCAN+rVV10": -0.12}}], "notes": ["A separate search over sites and conformers found no product of this equation alone that lies more than 0.05 eV below this path's."], "states": {"about": "All of these are r²SCAN+rVV10's, unless a key names another method. An atom's number is its place in the cell, and a bonded neighbour is any atom within about 1.3 times the sum of the covalent radii, which at a saddle can be a mere contact. Energies count from the surface before the step, with any arriving gas far away. Stiff vibrations are the harmonic ones above 1300 cm⁻¹, of the atoms around the reacting bonds alone. A slab's gap and edges are those of the whole thin slab at its k-points, surface states and underside included, so they aren't the material's own. Where a molecule has no bound empty level, its LUMO is a state of its box. The dipole is the whole cell's, and is positive where its positive end is on top.", "in_order": [{"state": "the surface before the step", "is": "a minimum", "lengths_Å": {"Ga127–O155": 1.86}, "stiff_vibrations_per_cm": [3320, 3829], "bonded_neighbours_Å": {"Ga127": "O155 1.86, O129 1.88, O107 1.88, O135 1.94, O112 2.06", "O155": "H161 0.96, Ga127 1.86"}, "bader_charges_e": {"Ga127": 2.0, "O155": -1.25}, "gap_eV": {"r²SCAN+rVV10": 3.46, "HSE06-D3(BJ)": 4.69}, "band_edges_from_the_vacuum_eV": {"r²SCAN+rVV10": {"highest_filled": -6.92, "lowest_empty": -3.46}, "HSE06-D3(BJ)": {"highest_filled": -7.78, "lowest_empty": -3.09}}, "dipole_e_Å": -0.04}, {"state": "the arriving gas", "is": "a molecule of CH₄SO₃", "lengths_Å": {"O173–H177": 0.97}, "stiff_vibrations_per_cm": [1343, 1415, 1451, 1457, 3065, 3161, 3172, 3765], "bonded_neighbours_Å": {"O171": "S170 1.42", "O173": "H177 0.97, S170 1.61", "H177": "O173 0.97"}, "bader_charges_e": {"O171": -1.37, "O173": -1.24, "H177": 0.62}, "homo_lumo_gap_eV": {"r²SCAN+rVV10": 7.47, "HSE06-D3(BJ)": 8.05}}, {"state": "the adsorbed complex", "is": "a minimum off the path, the lowest that was found with the gas whole, which may lie at another site", "energy_eV": -1.15, "lengths_Å": {"O173–H177": 1.02, "O171–Ga127": 2.15, "H177–O160": 1.61}, "bonded_neighbours_Å": {"Ga127": "O155 1.89, O129 1.90, O135 1.94, O107 1.95, O112 2.11, O171 2.15", "O160": "H165 0.97, Ga144 1.84", "O171": "S170 1.46, Ga127 2.15", "O173": "H177 1.02, S170 1.55", "H177": "O173 1.02"}, "bader_charges_e": {"Ga127": 2.05, "O160": -1.26, "O171": -1.41, "O173": -1.34, "H177": 0.67, "sum over the atoms from the gas": -0.02}, "gap_eV": {"r²SCAN+rVV10": 3.49, "HSE06-D3(BJ)": 4.71}, "dipole_e_Å": -0.01}, {"state": "the path's start", "is": "no minimum, but the point from which DFT's free relaxation began, as the potential's search placed it", "energy_eV": -0.55, "lengths_Å": {"H177–O155": 2.55, "Ga127–O171": 3.46, "O173–H177": 0.97, "Ga127–O155": 1.88}}, {"state": "the path's end", "is": "a minimum", "energy_eV": -1.74, "lengths_Å": {"H177–O155": 1.01, "Ga127–O171": 2.01, "O173–H177": 1.58, "Ga127–O155": 2.08}, "bonded_neighbours_Å": {"Ga127": "O129 1.89, O135 1.94, O107 1.96, O112 2.00, O171 2.01, O155 2.08", "O155": "H161 0.98, H177 1.01, Ga127 2.08", "O171": "S170 1.51, Ga127 2.01", "O173": "S170 1.47", "H177": "O155 1.01"}, "bader_charges_e": {"Ga127": 2.06, "O155": -1.28, "O171": -1.41, "O173": -1.41, "H177": 0.67}, "gap_eV": {"r²SCAN+rVV10": 3.5, "HSE06-D3(BJ)": 4.73}, "dipole_e_Å": -0.04}, {"state": "the surface after the step", "is": "a minimum", "lengths_Å": {"Ga127–O171": 1.93}, "stiff_vibrations_per_cm": [1351, 1444, 1452, 3048, 3153, 3163, 3164], "bonded_neighbours_Å": {"Ga127": "O107 1.86, O129 1.87, O135 1.91, O171 1.93, O112 2.02", "O171": "S170 1.51, Ga127 1.93", "O173": "S170 1.46"}, "bader_charges_e": {"Ga127": 2.03, "O171": -1.42, "O173": -1.4}, "gap_eV": {"r²SCAN+rVV10": 3.47, "HSE06-D3(BJ)": 4.7}, "band_edges_from_the_vacuum_eV": {"r²SCAN+rVV10": {"highest_filled": -6.89, "lowest_empty": -3.42}, "HSE06-D3(BJ)": {"highest_filled": -7.76, "lowest_empty": -3.06}}, "dipole_e_Å": -0.02}, {"state": "the leaving gas", "is": "a molecule of H₂O", "lengths_Å": {"H177–O155": 0.96}, "stiff_vibrations_per_cm": [1642, 3810, 3913], "bonded_neighbours_Å": {"O155": "H177 0.96, H161 0.96", "H177": "O155 0.96"}, "bader_charges_e": {"O155": -1.14, "H177": 0.57}, "homo_lumo_gap_eV": {"r²SCAN+rVV10": 7.22, "HSE06-D3(BJ)": 7.97}}]}, "structures": {"about": "Positions in Å of the reacting groups and the atoms that hold them, with the vacuum along +z. The slab is periodic in its plane, so two bonded atoms may be printed a cell apart. The minima and saddles are r²SCAN+rVV10's.", "the path's start": "O107 4.38 7.84 14.05; O112 7.04 7.94 14.17; Ga127 5.50 7.85 15.57; O129 5.84 9.69 15.60; O135 5.89 5.96 15.64; O155 4.38 7.59 17.07; H161 3.80 8.35 17.18; C169 7.75 8.19 20.97; S170 7.22 6.98 19.80; O171 7.36 7.50 18.47; O172 7.80 5.73 20.17; O173 5.66 6.87 20.15; H174 7.25 9.14 20.75; H175 8.83 8.29 20.86; H176 7.50 7.84 21.97; H177 5.15 7.36 19.48", "the path's end": "O107 4.44 7.83 14.12; O112 7.07 7.96 14.15; Ga127 5.71 7.85 15.61; O129 5.83 9.74 15.54; O135 5.75 5.92 15.62; O155 4.12 7.80 16.95; H161 3.53 8.57 16.87; C169 7.84 7.94 19.59; S170 6.88 7.00 18.43; O171 6.96 7.83 17.18; O172 7.48 5.70 18.31; O173 5.49 6.99 18.92; H174 7.43 8.95 19.64; H175 8.87 7.95 19.23; H176 7.77 7.44 20.55; H177 4.51 7.65 17.87"}, "run_times": ["search for the step's paths with the learned potential PET-MAD and D3(BJ) (177 atoms): 5,457 s on 16 vCPUs (Intel Xeon).", "first guesses at the step's saddles with the learned potential PET-MAD and D3(BJ) (177 atoms): 525 s on 16 vCPUs (Intel Xeon).", "searches for saddles and their ends with a learned potential, and not DFT, 3 runs (177 atoms): 41 to 182 s each on one shared H100.", "turning groups about their bonds, with no energies: 4 s on 4 vCPUs (AMD EPYC).", "relaxations with a learned potential, and not DFT, 2 runs (174 to 177 atoms): 27 to 69 s each on one shared H100.", "checks of the proposed structures with the learned potential PET-MAD and D3(BJ), 2 runs (177 atoms): 62 to 353 s each on 8 vCPUs (AMD EPYC).", "r²SCAN+rVV10 relaxation in our DFT code, with the learned potential PET-MAD choosing the steps, 10 runs (168 to 177 atoms): 45 to 465 s each on 16 vCPUs (AMD EPYC, Intel Xeon, Intel Xeon 6975P-C).", "r²SCAN+rVV10 single point in our DFT code, with a search for lower electronic states, 12 runs (168 to 177 atoms): 86 to 279 s each on 16 vCPUs (AMD EPYC, Intel Xeon, Intel Xeon 6975P-C, Intel Xeon Platinum 8488C).", "r²SCAN+rVV10 relaxation of a molecule in our DFT code, with the learned potential PET-MAD choosing the steps, 2 runs (3 to 9 atoms): 21 to 24 s each on 8 vCPUs (AMD EPYC).", "r²SCAN+rVV10 single point of a molecule in our DFT code, with a search for lower electronic states, 2 runs (3 to 9 atoms): 20 to 28 s each on 8 vCPUs (AMD EPYC).", "r²SCAN+rVV10 search for saddles and their ends in our DFT code, with the learned potential PET-MAD choosing the steps (177 atoms): 680 s on 16 vCPUs (AMD EPYC).", "search for the lowest product with the learned potential PET-MAD and D3(BJ) (177 atoms): 1,264 s on 16 vCPUs (AMD EPYC).", "rev-vdW-DF2 single point of a molecule in our DFT code, with a search for lower electronic states, 2 runs (3 to 9 atoms): 14 to 15 s each on 8 vCPUs (AMD EPYC, AMD EPYC 9755).", "RPBE single point of a molecule in our DFT code, with a search for lower electronic states, 2 runs (3 to 9 atoms): 9 to 11 s each on 8 vCPUs (AMD EPYC, AMD EPYC 9755).", "HSE06-D3(BJ) single point of a molecule in our DFT code, with a search for lower electronic states, 2 runs (3 to 9 atoms): 18 to 21 s each on 8 vCPUs (AMD EPYC, AMD EPYC 9755).", "ωB97M-V single point of a molecule in our DFT code, with a search for lower electronic states, 2 runs (3 to 9 atoms): 55 to 79 s each on 8 vCPUs (AMD EPYC, AMD EPYC 9755).", "rev-vdW-DF2 single point in our DFT code, with a search for lower electronic states (168 atoms): 69 s on 16 vCPUs (AMD EPYC).", "RPBE single point in our DFT code, with a search for lower electronic states (168 atoms): 55 s on 16 vCPUs (AMD EPYC).", "HSE06-D3(BJ) single point in our DFT code, with a search for lower electronic states (168 atoms): 19 s on one H200.", "ωB97M-V single point in our DFT code, with a search for lower electronic states (168 atoms): 32 s on one H200.", "rev-vdW-DF2 single points on 3 structures in our DFT code, with a search for lower electronic states (177 atoms): 397 s on 16 vCPUs (Intel Xeon).", "RPBE single points on 3 structures in our DFT code, with a search for lower electronic states (177 atoms): 328 s on 16 vCPUs (Intel Xeon).", "HSE06-D3(BJ) single points on 3 structures in our DFT code, with a search for lower electronic states (177 atoms): 1,550 s on 16 vCPUs (Intel Xeon 6975P-C).", "ωB97M-V single points on 3 structures in our DFT code, with a search for lower electronic states (177 atoms): 7,093 s on 16 vCPUs (Intel Xeon).", "r²SCAN+rVV10 force constants by finite differences in our DFT code, 4 runs (168 to 177 atoms): 842 to 2,315 s each on 16 vCPUs (AMD EPYC, Intel Xeon).", "r²SCAN+rVV10 force constants by finite differences in our DFT code, 2 runs (3 to 9 atoms): 79 to 185 s each on 8 vCPUs (AMD EPYC, AMD EPYC 9755)."]}